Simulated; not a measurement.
{"formula": "MgVRh2", "space_group": "Fm-3m", "property": "relaxed structure and formation energy", "method": {"name": "r²SCAN", "program": "dft", "known_error": "On magnetic metals in our tests, it missed measured formation enthalpies by 0.08 eV per atom and volumes by 2% on average. Its competing phases and elements may have used any of our builds. Put on one zero, their energies agreed within 0.13 meV per atom in nine of ten, but about one magnetic run in fifty ended in another state."}, "notes": ["A learned potential took the relaxation's first steps, and DFT finished it. No distortion of lower symmetry was looked for, except any that an order of spins or orbitals brings, so the crystal may be unstable against one.", "The hull is built from a list of measured and predicted phases of these elements, in the same method. Most of those were relaxed by a learned potential and then loosely by DFT, which in a few left the potential's cell as it was.", "In our tests the cohesive energies of 22 transition metals missed by 0.4 eV per atom on average, and a compound carries its elements' errors in proportion.", "The states at the Fermi level are averaged over about 0.1 eV.", "The formation energy is relative to hcp Mg, bcc V and fcc Rh.", "The relaxed crystal is itself among the listed phases, one from the Materials Project.", "r²SCAN can give a metal moments that are too large, or that the real one lacks, and can choose the wrong order."], "caution": "Some of these results are doubtful; see the notes after them.", "values": {"formation_energy_eV_per_atom": -0.462, "energy_above_hull_meV_per_atom": 63, "cohesive_energy_eV_per_atom": 4.78, "band_gap_eV": 0.0, "states_at_fermi_level_per_eV_per_atom": 0.7, "unenhanced_sommerfeld_coefficient_mJ_per_K2_per_mol_of_atoms": 1.65, "density_g_per_cm3": 8.3, "volume_Å3_per_atom": 14.06, "magnetic_order": "antiferromagnetic", "kind_of_order_is_decided_in_this_method": true, "net_moment_μB_per_formula_unit": 0.0, "dimensions_of_bonding": 3, "is_polar": false, "nearest_neighbours_Å": {"Mg–Rh": 2.63, "V–Rh": 2.63}, "neighbours": {"Mg": "8 Rh at 2.63 Å and 6 V at 3.04 Å", "V": "8 Rh at 2.63 Å and 6 Mg at 3.04 Å", "Rh": "4 V at 2.63 Å, 4 Mg at 2.63 Å and 6 Rh at 3.04 Å"}, "lowest_mixture_of_other_formulas": [{"formula": "Mg2VRh3", "space_group": "Cmmm", "share_of_atoms": 0.75, "formation_energy_eV_per_atom": -0.553, "structure_is_by_analogy": true}, {"formula": "VRh", "space_group": "Cmmm", "share_of_atoms": 0.25, "formation_energy_eV_per_atom": -0.442, "structure_is_from": "the Materials Project"}], "energy_above_that_mixture_meV_per_atom": 63}, "structure": {"cell": {"a": 6.082}, "sites": [["Mg", "4a", 0, 0, 0], ["V", "4b", 0.5, 0.5, 0.5], ["Rh", "8c", 0.25, 0.25, 0.25]], "relaxed_in": "r²SCAN", "before_relaxation": {"source": "a calculated one from the Materials Project", "space_group": "Fm-3m", "cell": {"a": 6.074}, "sites": [["Mg", "4a", 0, 0, 0], ["V", "4b", 0.5, 0.5, 0.5], ["Rh", "8c", 0.25, 0.25, 0.25]]}}, "notes_on_the_results": {"notes": ["Another structure of this formula, one from Alexandria in space group P4/mmm, lies 44 meV per atom below the crystal. That structure has a formation energy of −0.507 eV per atom and 14.2 Å³ per atom, and is listed with 4 atoms in its primitive cell. On its own mesh of k-points, that structure's gap is zero in r²SCAN.", "A non-collinear magnetic order, of which none was calculated, is likely to be lower.", "In its magnetic order, a distortion strains the crystal by up to 1.5%, which is averaged out in the structure that is given."]}, "run_times": {"relaxation_and_ground_state": ["The learned potential PET-OMat, first guess at the structure, which DFT may not use (4 atoms): 12 s on 4 vCPUs (AMD EPYC).", "r²SCAN single point, 7 runs: from 5 s (4 atoms, 6×6×6 k-mesh, spin-polarised) to 48 s (16 atoms, 128 k-points, spin-polarised, light settings) on 4 vCPUs (Intel Xeon), summing to 1.9 min.", "r²SCAN single point, 2 runs (spin-polarised): 14 s (8 atoms, 2,048 k-points) and 25 s (16 atoms, 1,024 k-points) on 16 vCPUs (AMD EPYC).", "r²SCAN relaxation (4 atoms, 9×9×9 k-mesh, spin-polarised, 4 steps): 8 s on 4 vCPUs (Intel Xeon).", "r²SCAN relaxation, 4 runs (spin-polarised): from 5 s (4 atoms, 16×16×16 k-mesh, 2 steps) to 44 s (16 atoms, 1,024 k-points, 4 steps) on 16 vCPUs, summing to 93 s.", "r²SCAN single point with band energies (16 atoms, 1,024 k-points, bands at 112 k-points, spin-polarised): 67 s on 16 vCPUs (Intel Xeon).", "Together these used 62 vCPU-minutes."]}}